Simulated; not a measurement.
{"formula": "Y8SnBi5", "space_group": "I-4", "property": "Bader charges", "method": {"name": "r²SCAN+rVV10, with Bader's analysis of the density", "program": "our DFT code", "known_error": "In our tests on over 100 crystals, our DFT code's and VASP's mean charges of an element differed by 0.01 e in the median, and by about 0.3 e at most, in perchlorates, where our DFT code's match a calculation with all the electrons."}, "notes": ["A Bader charge is not an oxidation state: in a salt it's usually smaller, and in an alloy it also counts how the atoms share the space.", "Our own script averages the atoms' charges, and gives any maximum of the density on a bond between two like atoms of a non-metal or metalloid to those atoms.", "Electrons between the atoms, as in an electride, count as an atom's unless the density has a maximum there.", "The values leave out spin–orbit coupling.", "The remaining notes are on the crystal's structure and ground state.", "r²SCAN+rVV10 can give a metal moments that are too large, or that the real one lacks, and can choose the wrong order."], "structure": {"cell": {"a": 9.326, "c": 9.38}, "sites": [["Y", "8g", 0.072, 0.1754, 0.2972], ["Y", "8g", 0.0736, 0.3176, 0.9481], ["Sn", "2a", 0, 0, 0], ["Bi", "2c", 0, 0.5, 0.25], ["Bi", "8g", 0.1225, 0.2508, 0.6225]], "relaxed_in": "r²SCAN+rVV10", "starting_structure": "a calculated one from the Alexandria database"}, "values": {"mean_charges_e": {"Y": 1.46, "Sn": -2.2, "Bi": -1.89}, "mean_basin_volumes_Å3": {"Y": 18.8, "Sn": 42.4, "Bi": 43.0}}, "ground_state": {"method": "r²SCAN+rVV10", "program": "our DFT code", "energy_above_hull_meV_per_atom": 41, "magnetic_order": "ferromagnetic"}, "run_times": {"this_property": ["Our DFT code, r²SCAN+rVV10 single point with Bader charges (14 atoms, 6×6×6 k-mesh, spin-polarised): 86 s on 16 vCPUs (AMD EPYC)."]}}